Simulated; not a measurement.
{"formula": "LaCe2MoN5", "space_group": "I4/mcm", "property": "band gap", "method": {"name": "HSE06, without phonons or spin–orbit coupling", "program": "dft", "known_error": "We have no test on such magnets, and in our tests on 44 magnetic insulators of 3d metals HSE06 missed the measured gap by 0.7 eV on average."}, "notes": ["Coordinates of k are in the reciprocal axes of the conventional cell.", "The remaining notes are on the crystal's structure and ground state.", "r²SCAN leaves the 4f electron of trivalent Ce at the Fermi level, which can make an insulator a metal. A partly filled 4f shell has several states in r²SCAN, and a calculation can end in one that is up to 0.1 eV per atom above the lowest.", "r²SCAN can give a metal moments that are too large, or that the real one lacks, and can choose the wrong order."], "caution": "The crystal's structure or ground state is in some doubt; see the notes after the results.", "structure": {"cell": {"a": 6.805, "c": 11.551}, "sites": [["La", "4a", 0, 0, 0.25], ["Ce", "8h", 0.1762, 0.6762, 0], ["Mo", "4b", 0, 0.5, 0.25], ["N", "4c", 0, 0, 0], ["N", "16l", 0.1508, 0.6508, 0.3506]], "relaxed_in": "r²SCAN", "starting_structure": "a calculated one from the Alexandria database"}, "values": {"band_gap_eV": 0.95, "gap_type": "direct", "valence_top_at": "Γ", "conduction_bottom_at": "Γ", "least_direct_gap_eV": 0.95, "sizes_of_the_largest_moments_within_atomic_spheres_μB": {"Ce": 0.84}}, "ground_state": {"method": "r²SCAN", "program": "dft", "energy_above_hull_meV_per_atom": 20, "band_gap_eV": 0.0, "magnetic_order": "antiferromagnetic"}, "notes_on_the_results": {"notes": ["The conduction bands are as low at the zone-boundary point k = (0.5, 0.5, 0), to within 0.01 eV.", "The structure was relaxed as a metal's, since r²SCAN leaves it no gap.", "The remaining notes are on the crystal's structure and ground state.", "In its magnetic order, a distortion shifts atoms by up to 0.05 Å, which is averaged out in the structure that is given.", "The ground state's bands, in r²SCAN, touch or overlap only slightly, and that functional can close a real gap."]}, "run_times": {"this_property": ["HSE06 single point with band energies, 2 runs (18 atoms, 4×4×4 k-mesh, spin-polarised): 15 min (bands at 2 k-points) and 15 min (bands at 4 k-points) on 16 vCPUs (Intel Xeon).", "HSE06 single point with band energies (18 atoms, 4×4×4 k-mesh, bands at 2 k-points, spin-polarised): 5.6 min on 32 vCPUs (Intel Xeon).", "PBEsol+U single point, 2 runs (18 atoms, 16 k-points, spin-polarised): 75 to 95 s each on 4 vCPUs (Intel Xeon).", "PBEsol+U search for the lowest filling of the orbitals (18 atoms, 16 k-points, spin-polarised, light settings): 1.9 min on 4 vCPUs (Intel Xeon).", "Together these used 11 vCPU-hours."]}}